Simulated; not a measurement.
{"series": "X• + NH₃ → X–NH₂ + H (X is the site's own atom), at the dangling bond that H110 leaves in a stack of SiO₂ on Si(001) (model 3), and in stacks of the same bonding, by the channel's share of Ge", "what_changes": "the channel's share of Ge", "about": "These values are gathered from the members' own records, and the series may have further members that aren't given here. A pair of members is compared in the methods that have both. The methods disagree on it if two put it in opposite orders, each by more than any stated margin, and it's otherwise too close to tell if one is within that margin. Signs are counted likewise. A percentage is null where the mean size is within the margin. Agreement between methods doesn't show that they're right.", "quantities": [{"quantity": "the reverse barrier, in eV", "methods_and_checks": [{"for": ["0%: a dangling bond on Si, backed by three Si, with Si"], "about": "Plane-wave PAW DFT, with waves that fade out about a cutoff of 510 eV and end at 561, the one k-point (¼, ¼, ¼) and 0.01 eV of Gaussian smearing. A learned potential proposed each route, and r²SCAN and HSE06 each relaxed its ends and its elastic band, unless a member's note says otherwise. The other hybrids are single points on HSE06's path, and the other functionals on r²SCAN's. Each member has its own lowest route, so the partner atoms can differ, as well as what the series changes. A route has a start and an end. Each is this route's own local minimum, with the reactants or the products side by side, and their lowest form can lie well under it. A site alone was relaxed once from the clean stack's structure, with no search for lower forms. Against 10 measured activation energies of H₂'s reaction with dangling bonds and of the H's loss, with zero-point terms, HSE06 was 0.35 eV off on average (16% of their size). That missed our marks, but beat predicting no change between like cases. The others' mean misses were: HISS 0.36 eV (17%), r²SCAN 0.39 eV (18%). At the Si and Ge of a channel, its barriers counted from H₂ in the gas were on average 0.33 eV too low (21%), and its energies to free an H atom 0.48 eV too high (18%). Some of the measured barriers count from H₂ dissolved in the oxide, which could move that first error by 0.1 eV (6%) either way. Those are all in Si, SiGe, SiC or SiO₂, and no other material's, passivant's or step's energy was checked. On SiO₂ on Si(001) (model 3): The disorder of so small a cell leaves a built-in field of about 0.5 V/nm in the film, in HSE06, which shifts its levels with depth."}, {"for": ["25%: a dangling bond on Si, backed by three Si, with Si₀.₇₅Ge₀.₂₅"], "about": "Plane-wave PAW DFT, with waves that fade out about a cutoff of 510 eV and end at 561, the one k-point (¼, ¼, ¼) and 0.01 eV of Gaussian smearing. A learned potential proposed each route, and r²SCAN and HSE06 each relaxed its ends and its elastic band, unless a member's note says otherwise. The other hybrids are single points on HSE06's path, and the other functionals on r²SCAN's. Each member has its own lowest route, so the partner atoms can differ, as well as what the series changes. A route has a start and an end. Each is this route's own local minimum, with the reactants or the products side by side, and their lowest form can lie well under it. A site alone was relaxed once from the clean stack's structure, with no search for lower forms. Against 10 measured activation energies of H₂'s reaction with dangling bonds and of the H's loss, with zero-point terms, HSE06 was 0.35 eV off on average (16% of their size). That missed our marks, but beat predicting no change between like cases. The others' mean misses were: HISS 0.36 eV (17%), r²SCAN 0.39 eV (18%). At the Si and Ge of a channel, its barriers counted from H₂ in the gas were on average 0.33 eV too low (21%), and its energies to free an H atom 0.48 eV too high (18%). Some of the measured barriers count from H₂ dissolved in the oxide, which could move that first error by 0.1 eV (6%) either way. Those are all in Si, SiGe, SiC or SiO₂, and no other material's, passivant's or step's energy was checked. On SiO₂ on strained Si₀.₇₅Ge₀.₂₅(001): The disorder of so small a cell leaves a built-in field of about 0.5 V/nm in the film, in HSE06, which shifts its levels with depth. The alloy's order has two planes of pure Si and two of half Ge in turn, which a trend with depth will follow. The three planes beside interface 2 have no Ge."}, {"for": ["50%: a dangling bond on Si, backed by two Si and one Ge, with Si₀.₅Ge₀.₅"], "about": "Plane-wave PAW DFT, with waves that fade out about a cutoff of 510 eV and end at 561, the one k-point (¼, ¼, ¼) and 0.01 eV of Gaussian smearing. A learned potential proposed each route, and r²SCAN and HSE06 each relaxed its ends and its elastic band, unless a member's note says otherwise. The other hybrids are single points on HSE06's path, and the other functionals on r²SCAN's. Each member has its own lowest route, so the partner atoms can differ, as well as what the series changes. A route has a start and an end. Each is this route's own local minimum, with the reactants or the products side by side, and their lowest form can lie well under it. A site alone was relaxed once from the clean stack's structure, with no search for lower forms. Against 10 measured activation energies of H₂'s reaction with dangling bonds and of the H's loss, with zero-point terms, HSE06 was 0.35 eV off on average (16% of their size). That missed our marks, but beat predicting no change between like cases. The others' mean misses were: HISS 0.36 eV (17%), r²SCAN 0.39 eV (18%). At the Si and Ge of a channel, its barriers counted from H₂ in the gas were on average 0.33 eV too low (21%), and its energies to free an H atom 0.48 eV too high (18%). Some of the measured barriers count from H₂ dissolved in the oxide, which could move that first error by 0.1 eV (6%) either way. Those are all in Si, SiGe, SiC or SiO₂, and no other material's, passivant's or step's energy was checked. On SiO₂ on strained Si₀.₅Ge₀.₅(001): The disorder of so small a cell leaves a built-in field of about 0.5 V/nm in the film, in HSE06, which shifts its levels with depth."}], "members": [{"member": "0%: a dangling bond on Si, backed by three Si, with Si", "note": "In HSE06 and r²SCAN the step between the relaxed ends differs from its name, as Si7–N209 is bonded at both ends. In HSE06 and r²SCAN the H that is given off ends bonded to Si7 and Si15, and not as a free atom. In r²SCAN another route's end, with the products placed otherwise, lies 0.18 eV under this one's, so the barrier from there is that much higher.", "HSE06": 0.72, "HISS": 0.87, "LC-ωPBE": 0.78, "r²SCAN": 0.75, "r²SCAN+rVV10": 0.74, "RPBE": 0.59}, {"member": "25%: a dangling bond on Si, backed by three Si, with Si₀.₇₅Ge₀.₂₅", "note": "In HSE06 and r²SCAN the step between the relaxed ends differs from its name, as Si7–N209 is bonded at both ends. In HSE06 the H that is given off ends bonded to Si15, and not as a free atom. In r²SCAN the H that is given off ends bonded to Si7 and Si15, and not as a free atom. In r²SCAN another route's end, with the products placed otherwise, lies 0.19 eV under this one's, so the barrier from there is that much higher. The two paths differ in whether Si7–H212 changes, so some of the functionals' spread may come from that.", "HSE06": 0.75, "HISS": 0.92, "LC-ωPBE": 0.96, "r²SCAN": 0.76, "r²SCAN+rVV10": 0.75, "RPBE": 0.6}, {"member": "50%: a dangling bond on Si, backed by two Si and one Ge, with Si₀.₅Ge₀.₅", "note": "In HSE06 and r²SCAN the step between the relaxed ends differs from its name, as Si7–N209 is bonded at both ends. In HSE06 and r²SCAN the H that is given off ends bonded to Si4, and not as a free atom.", "HSE06": 0.9, "HISS": 1.09, "LC-ωPBE": 1.12, "r²SCAN": 0.88, "r²SCAN+rVV10": 0.86, "RPBE": 0.73}], "agreement": {"margin": 0.05, "all methods": {"on_each_member's_sign": {"agree": 3, "disagree": 0}, "on_each_pair's_order": {"agree": 2, "disagree": 0, "too_close_to_tell": 1}}, "HISS against HSE06": {"on_each_member's_sign": {"agree": 3, "disagree": 0}, "on_each_pair's_order": {"agree": 2, "disagree": 0, "too_close_to_tell": 1}, "mean_difference": 0.17, "mean_absolute_difference_as_percent_of_the_mean_size": 21.5, "mean_absolute_difference_in_changes_between_members_as_percent_of_their_mean_size": 22.2}, "LC-ωPBE against HSE06": {"on_each_member's_sign": {"agree": 3, "disagree": 0}, "on_each_pair's_order": {"agree": 2, "disagree": 0, "too_close_to_tell": 1}, "mean_difference": 0.163, "mean_absolute_difference_as_percent_of_the_mean_size": 20.7, "mean_absolute_difference_in_changes_between_members_as_percent_of_their_mean_size": 88.9}, "r²SCAN against HSE06": {"on_each_member's_sign": {"agree": 3, "disagree": 0}, "on_each_pair's_order": {"agree": 2, "disagree": 0, "too_close_to_tell": 1}, "mean_difference": 0.00667, "mean_absolute_difference_as_percent_of_the_mean_size": 2.5, "mean_absolute_difference_in_changes_between_members_as_percent_of_their_mean_size": 27.8}, "r²SCAN+rVV10 against HSE06": {"on_each_member's_sign": {"agree": 3, "disagree": 0}, "on_each_pair's_order": {"agree": 2, "disagree": 0, "too_close_to_tell": 1}, "mean_difference": -0.00667, "mean_absolute_difference_as_percent_of_the_mean_size": 2.5, "mean_absolute_difference_in_changes_between_members_as_percent_of_their_mean_size": 33.3}, "RPBE against HSE06": {"on_each_member's_sign": {"agree": 3, "disagree": 0}, "on_each_pair's_order": {"agree": 2, "disagree": 0, "too_close_to_tell": 1}, "mean_difference": -0.15, "mean_absolute_difference_as_percent_of_the_mean_size": 19.0, "mean_absolute_difference_in_changes_between_members_as_percent_of_their_mean_size": 22.2}}}, {"quantity": "the top's height over the separated reactants, with the site neutral, any molecule in the gas and any carrier at the band edge of the material that each member names, in eV", "methods_and_checks": [{"for": ["0%: a dangling bond on Si, backed by three Si, with Si"], "about": "Plane-wave PAW DFT, with waves that fade out about a cutoff of 510 eV and end at 561, the one k-point (¼, ¼, ¼) and 0.01 eV of Gaussian smearing. A learned potential proposed each route, and r²SCAN and HSE06 each relaxed its ends and its elastic band, unless a member's note says otherwise. The other hybrids are single points on HSE06's path, and the other functionals on r²SCAN's. Each member has its own lowest route, so the partner atoms can differ, as well as what the series changes. A route has a start and an end. Each is this route's own local minimum, with the reactants or the products side by side, and their lowest form can lie well under it. A site alone was relaxed once from the clean stack's structure, with no search for lower forms. Against 10 measured activation energies of H₂'s reaction with dangling bonds and of the H's loss, with zero-point terms, HSE06 was 0.35 eV off on average (16% of their size). That missed our marks, but beat predicting no change between like cases. The others' mean misses were: HISS 0.36 eV (17%), r²SCAN 0.39 eV (18%). At the Si and Ge of a channel, its barriers counted from H₂ in the gas were on average 0.33 eV too low (21%), and its energies to free an H atom 0.48 eV too high (18%). Some of the measured barriers count from H₂ dissolved in the oxide, which could move that first error by 0.1 eV (6%) either way. Those are all in Si, SiGe, SiC or SiO₂, and no other material's, passivant's or step's energy was checked. On SiO₂ on Si(001) (model 3): The disorder of so small a cell leaves a built-in field of about 0.5 V/nm in the film, in HSE06, which shifts its levels with depth."}, {"for": ["25%: a dangling bond on Si, backed by three Si, with Si₀.₇₅Ge₀.₂₅"], "about": "Plane-wave PAW DFT, with waves that fade out about a cutoff of 510 eV and end at 561, the one k-point (¼, ¼, ¼) and 0.01 eV of Gaussian smearing. A learned potential proposed each route, and r²SCAN and HSE06 each relaxed its ends and its elastic band, unless a member's note says otherwise. The other hybrids are single points on HSE06's path, and the other functionals on r²SCAN's. Each member has its own lowest route, so the partner atoms can differ, as well as what the series changes. A route has a start and an end. Each is this route's own local minimum, with the reactants or the products side by side, and their lowest form can lie well under it. A site alone was relaxed once from the clean stack's structure, with no search for lower forms. Against 10 measured activation energies of H₂'s reaction with dangling bonds and of the H's loss, with zero-point terms, HSE06 was 0.35 eV off on average (16% of their size). That missed our marks, but beat predicting no change between like cases. The others' mean misses were: HISS 0.36 eV (17%), r²SCAN 0.39 eV (18%). At the Si and Ge of a channel, its barriers counted from H₂ in the gas were on average 0.33 eV too low (21%), and its energies to free an H atom 0.48 eV too high (18%). Some of the measured barriers count from H₂ dissolved in the oxide, which could move that first error by 0.1 eV (6%) either way. Those are all in Si, SiGe, SiC or SiO₂, and no other material's, passivant's or step's energy was checked. On SiO₂ on strained Si₀.₇₅Ge₀.₂₅(001): The disorder of so small a cell leaves a built-in field of about 0.5 V/nm in the film, in HSE06, which shifts its levels with depth. The alloy's order has two planes of pure Si and two of half Ge in turn, which a trend with depth will follow. The three planes beside interface 2 have no Ge."}, {"for": ["50%: a dangling bond on Si, backed by two Si and one Ge, with Si₀.₅Ge₀.₅"], "about": "Plane-wave PAW DFT, with waves that fade out about a cutoff of 510 eV and end at 561, the one k-point (¼, ¼, ¼) and 0.01 eV of Gaussian smearing. A learned potential proposed each route, and r²SCAN and HSE06 each relaxed its ends and its elastic band, unless a member's note says otherwise. The other hybrids are single points on HSE06's path, and the other functionals on r²SCAN's. Each member has its own lowest route, so the partner atoms can differ, as well as what the series changes. A route has a start and an end. Each is this route's own local minimum, with the reactants or the products side by side, and their lowest form can lie well under it. A site alone was relaxed once from the clean stack's structure, with no search for lower forms. Against 10 measured activation energies of H₂'s reaction with dangling bonds and of the H's loss, with zero-point terms, HSE06 was 0.35 eV off on average (16% of their size). That missed our marks, but beat predicting no change between like cases. The others' mean misses were: HISS 0.36 eV (17%), r²SCAN 0.39 eV (18%). At the Si and Ge of a channel, its barriers counted from H₂ in the gas were on average 0.33 eV too low (21%), and its energies to free an H atom 0.48 eV too high (18%). Some of the measured barriers count from H₂ dissolved in the oxide, which could move that first error by 0.1 eV (6%) either way. Those are all in Si, SiGe, SiC or SiO₂, and no other material's, passivant's or step's energy was checked. On SiO₂ on strained Si₀.₅Ge₀.₅(001): The disorder of so small a cell leaves a built-in field of about 0.5 V/nm in the film, in HSE06, which shifts its levels with depth."}], "members": [{"member": "0%: a dangling bond on Si, backed by three Si, with Si", "note": "In HSE06 and r²SCAN the step between the relaxed ends differs from its name, as Si7–N209 is bonded at both ends. In HSE06 and r²SCAN the H that is given off ends bonded to Si7 and Si15, and not as a free atom. In r²SCAN another route's end, with the products placed otherwise, lies 0.18 eV under this one's, so the barrier from there is that much higher.", "HSE06": 1.42, "HISS": 1.54, "LC-ωPBE": 1.65, "r²SCAN": 1.17, "r²SCAN+rVV10": 0.93, "RPBE": 1.81}, {"member": "25%: a dangling bond on Si, backed by three Si, with Si₀.₇₅Ge₀.₂₅", "note": "In HSE06 and r²SCAN the step between the relaxed ends differs from its name, as Si7–N209 is bonded at both ends. In HSE06 the H that is given off ends bonded to Si15, and not as a free atom. In r²SCAN the H that is given off ends bonded to Si7 and Si15, and not as a free atom. In r²SCAN another route's end, with the products placed otherwise, lies 0.19 eV under this one's, so the barrier from there is that much higher. The two paths differ in whether Si7–H212 changes, so some of the functionals' spread may come from that.", "HSE06": 1.42, "HISS": 1.53, "LC-ωPBE": 1.64, "r²SCAN": 1.16, "r²SCAN+rVV10": 0.92, "RPBE": 1.8}, {"member": "50%: a dangling bond on Si, backed by two Si and one Ge, with Si₀.₅Ge₀.₅", "note": "In HSE06 and r²SCAN the step between the relaxed ends differs from its name, as Si7–N209 is bonded at both ends. In HSE06 and r²SCAN the H that is given off ends bonded to Si4, and not as a free atom.", "HSE06": 1.54, "HISS": 1.67, "LC-ωPBE": 1.72, "r²SCAN": 1.25, "r²SCAN+rVV10": 0.99, "RPBE": 1.86}], "agreement": {"margin": 0.05, "all methods": {"on_each_member's_sign": {"agree": 3, "disagree": 0}, "on_each_pair's_order": {"agree": 1, "disagree": 0, "too_close_to_tell": 2}}, "HISS against HSE06": {"on_each_member's_sign": {"agree": 3, "disagree": 0}, "on_each_pair's_order": {"agree": 2, "disagree": 0, "too_close_to_tell": 1}, "mean_difference": 0.12, "mean_absolute_difference_as_percent_of_the_mean_size": 8.2, "mean_absolute_difference_in_changes_between_members_as_percent_of_their_mean_size": 16.7}, "LC-ωPBE against HSE06": {"on_each_member's_sign": {"agree": 3, "disagree": 0}, "on_each_pair's_order": {"agree": 2, "disagree": 0, "too_close_to_tell": 1}, "mean_difference": 0.21, "mean_absolute_difference_as_percent_of_the_mean_size": 14.4, "mean_absolute_difference_in_changes_between_members_as_percent_of_their_mean_size": 41.7}, "r²SCAN against HSE06": {"on_each_member's_sign": {"agree": 3, "disagree": 0}, "on_each_pair's_order": {"agree": 2, "disagree": 0, "too_close_to_tell": 1}, "mean_difference": -0.267, "mean_absolute_difference_as_percent_of_the_mean_size": 18.3, "mean_absolute_difference_in_changes_between_members_as_percent_of_their_mean_size": 33.3}, "r²SCAN+rVV10 against HSE06": {"on_each_member's_sign": {"agree": 3, "disagree": 0}, "on_each_pair's_order": {"agree": 2, "disagree": 0, "too_close_to_tell": 1}, "mean_difference": -0.513, "mean_absolute_difference_as_percent_of_the_mean_size": 35.2, "mean_absolute_difference_in_changes_between_members_as_percent_of_their_mean_size": 50.0}, "RPBE against HSE06": {"on_each_member's_sign": {"agree": 3, "disagree": 0}, "on_each_pair's_order": {"agree": 1, "disagree": 0, "too_close_to_tell": 2}, "mean_difference": 0.363, "mean_absolute_difference_as_percent_of_the_mean_size": 24.9, "mean_absolute_difference_in_changes_between_members_as_percent_of_their_mean_size": 58.3}}}, {"quantity": "the barrier from the start, in eV", "methods_and_checks": [{"for": ["25%: a dangling bond on Si, backed by three Si, with Si₀.₇₅Ge₀.₂₅"], "about": "Plane-wave PAW DFT, with waves that fade out about a cutoff of 510 eV and end at 561, the one k-point (¼, ¼, ¼) and 0.01 eV of Gaussian smearing. A learned potential proposed each route, and r²SCAN and HSE06 each relaxed its ends and its elastic band, unless a member's note says otherwise. The other hybrids are single points on HSE06's path, and the other functionals on r²SCAN's. Each member has its own lowest route, so the partner atoms can differ, as well as what the series changes. A route has a start and an end. Each is this route's own local minimum, with the reactants or the products side by side, and their lowest form can lie well under it. A site alone was relaxed once from the clean stack's structure, with no search for lower forms. Against 10 measured activation energies of H₂'s reaction with dangling bonds and of the H's loss, with zero-point terms, HSE06 was 0.35 eV off on average (16% of their size). That missed our marks, but beat predicting no change between like cases. The others' mean misses were: HISS 0.36 eV (17%), r²SCAN 0.39 eV (18%). At the Si and Ge of a channel, its barriers counted from H₂ in the gas were on average 0.33 eV too low (21%), and its energies to free an H atom 0.48 eV too high (18%). Some of the measured barriers count from H₂ dissolved in the oxide, which could move that first error by 0.1 eV (6%) either way. Those are all in Si, SiGe, SiC or SiO₂, and no other material's, passivant's or step's energy was checked. On SiO₂ on strained Si₀.₇₅Ge₀.₂₅(001): The disorder of so small a cell leaves a built-in field of about 0.5 V/nm in the film, in HSE06, which shifts its levels with depth. The alloy's order has two planes of pure Si and two of half Ge in turn, which a trend with depth will follow. The three planes beside interface 2 have no Ge."}, {"for": ["50%: a dangling bond on Si, backed by two Si and one Ge, with Si₀.₅Ge₀.₅"], "about": "Plane-wave PAW DFT, with waves that fade out about a cutoff of 510 eV and end at 561, the one k-point (¼, ¼, ¼) and 0.01 eV of Gaussian smearing. A learned potential proposed each route, and r²SCAN and HSE06 each relaxed its ends and its elastic band, unless a member's note says otherwise. The other hybrids are single points on HSE06's path, and the other functionals on r²SCAN's. Each member has its own lowest route, so the partner atoms can differ, as well as what the series changes. A route has a start and an end. Each is this route's own local minimum, with the reactants or the products side by side, and their lowest form can lie well under it. A site alone was relaxed once from the clean stack's structure, with no search for lower forms. Against 10 measured activation energies of H₂'s reaction with dangling bonds and of the H's loss, with zero-point terms, HSE06 was 0.35 eV off on average (16% of their size). That missed our marks, but beat predicting no change between like cases. The others' mean misses were: HISS 0.36 eV (17%), r²SCAN 0.39 eV (18%). At the Si and Ge of a channel, its barriers counted from H₂ in the gas were on average 0.33 eV too low (21%), and its energies to free an H atom 0.48 eV too high (18%). Some of the measured barriers count from H₂ dissolved in the oxide, which could move that first error by 0.1 eV (6%) either way. Those are all in Si, SiGe, SiC or SiO₂, and no other material's, passivant's or step's energy was checked. On SiO₂ on strained Si₀.₅Ge₀.₅(001): The disorder of so small a cell leaves a built-in field of about 0.5 V/nm in the film, in HSE06, which shifts its levels with depth."}], "members": [{"member": "25%: a dangling bond on Si, backed by three Si, with Si₀.₇₅Ge₀.₂₅", "note": "In HSE06 and r²SCAN the step between the relaxed ends differs from its name, as Si7–N209 is bonded at both ends. In HSE06 the H that is given off ends bonded to Si15, and not as a free atom. In r²SCAN the H that is given off ends bonded to Si7 and Si15, and not as a free atom. In r²SCAN another route's end, with the products placed otherwise, lies 0.19 eV under this one's, so the barrier from there is that much higher. The two paths differ in whether Si7–H212 changes, so some of the functionals' spread may come from that.", "HSE06": 1.8, "HISS": 1.87, "LC-ωPBE": 1.65}, {"member": "50%: a dangling bond on Si, backed by two Si and one Ge, with Si₀.₅Ge₀.₅", "note": "In HSE06 and r²SCAN the step between the relaxed ends differs from its name, as Si7–N209 is bonded at both ends. In HSE06 and r²SCAN the H that is given off ends bonded to Si4, and not as a free atom.", "HSE06": 1.74, "HISS": 1.84, "LC-ωPBE": 1.58}], "agreement": {"margin": 0.05, "all methods": {"on_each_member's_sign": {"agree": 2, "disagree": 0}, "on_each_pair's_order": {"agree": 0, "disagree": 0, "too_close_to_tell": 1}}, "HISS against HSE06": {"on_each_member's_sign": {"agree": 2, "disagree": 0}, "on_each_pair's_order": {"agree": 0, "disagree": 0, "too_close_to_tell": 1}, "mean_difference": 0.085, "mean_absolute_difference_as_percent_of_the_mean_size": 4.8, "mean_absolute_difference_in_changes_between_members_as_percent_of_their_mean_size": 50.0}, "LC-ωPBE against HSE06": {"on_each_member's_sign": {"agree": 2, "disagree": 0}, "on_each_pair's_order": {"agree": 1, "disagree": 0}, "mean_difference": -0.155, "mean_absolute_difference_as_percent_of_the_mean_size": 8.8, "mean_absolute_difference_in_changes_between_members_as_percent_of_their_mean_size": 16.7}}}, {"quantity": "the reaction energy, in eV", "methods_and_checks": [{"for": ["25%: a dangling bond on Si, backed by three Si, with Si₀.₇₅Ge₀.₂₅"], "about": "Plane-wave PAW DFT, with waves that fade out about a cutoff of 510 eV and end at 561, the one k-point (¼, ¼, ¼) and 0.01 eV of Gaussian smearing. A learned potential proposed each route, and r²SCAN and HSE06 each relaxed its ends and its elastic band, unless a member's note says otherwise. The other hybrids are single points on HSE06's path, and the other functionals on r²SCAN's. Each member has its own lowest route, so the partner atoms can differ, as well as what the series changes. A route has a start and an end. Each is this route's own local minimum, with the reactants or the products side by side, and their lowest form can lie well under it. A site alone was relaxed once from the clean stack's structure, with no search for lower forms. Against 10 measured activation energies of H₂'s reaction with dangling bonds and of the H's loss, with zero-point terms, HSE06 was 0.35 eV off on average (16% of their size). That missed our marks, but beat predicting no change between like cases. The others' mean misses were: HISS 0.36 eV (17%), r²SCAN 0.39 eV (18%). At the Si and Ge of a channel, its barriers counted from H₂ in the gas were on average 0.33 eV too low (21%), and its energies to free an H atom 0.48 eV too high (18%). Some of the measured barriers count from H₂ dissolved in the oxide, which could move that first error by 0.1 eV (6%) either way. Those are all in Si, SiGe, SiC or SiO₂, and no other material's, passivant's or step's energy was checked. On SiO₂ on strained Si₀.₇₅Ge₀.₂₅(001): The disorder of so small a cell leaves a built-in field of about 0.5 V/nm in the film, in HSE06, which shifts its levels with depth. The alloy's order has two planes of pure Si and two of half Ge in turn, which a trend with depth will follow. The three planes beside interface 2 have no Ge."}, {"for": ["50%: a dangling bond on Si, backed by two Si and one Ge, with Si₀.₅Ge₀.₅"], "about": "Plane-wave PAW DFT, with waves that fade out about a cutoff of 510 eV and end at 561, the one k-point (¼, ¼, ¼) and 0.01 eV of Gaussian smearing. A learned potential proposed each route, and r²SCAN and HSE06 each relaxed its ends and its elastic band, unless a member's note says otherwise. The other hybrids are single points on HSE06's path, and the other functionals on r²SCAN's. Each member has its own lowest route, so the partner atoms can differ, as well as what the series changes. A route has a start and an end. Each is this route's own local minimum, with the reactants or the products side by side, and their lowest form can lie well under it. A site alone was relaxed once from the clean stack's structure, with no search for lower forms. Against 10 measured activation energies of H₂'s reaction with dangling bonds and of the H's loss, with zero-point terms, HSE06 was 0.35 eV off on average (16% of their size). That missed our marks, but beat predicting no change between like cases. The others' mean misses were: HISS 0.36 eV (17%), r²SCAN 0.39 eV (18%). At the Si and Ge of a channel, its barriers counted from H₂ in the gas were on average 0.33 eV too low (21%), and its energies to free an H atom 0.48 eV too high (18%). Some of the measured barriers count from H₂ dissolved in the oxide, which could move that first error by 0.1 eV (6%) either way. Those are all in Si, SiGe, SiC or SiO₂, and no other material's, passivant's or step's energy was checked. On SiO₂ on strained Si₀.₅Ge₀.₅(001): The disorder of so small a cell leaves a built-in field of about 0.5 V/nm in the film, in HSE06, which shifts its levels with depth."}], "members": [{"member": "25%: a dangling bond on Si, backed by three Si, with Si₀.₇₅Ge₀.₂₅", "note": "In HSE06 and r²SCAN the step between the relaxed ends differs from its name, as Si7–N209 is bonded at both ends. In HSE06 the H that is given off ends bonded to Si15, and not as a free atom. In r²SCAN the H that is given off ends bonded to Si7 and Si15, and not as a free atom. In r²SCAN another route's end, with the products placed otherwise, lies 0.19 eV under this one's, so the barrier from there is that much higher. The two paths differ in whether Si7–H212 changes, so some of the functionals' spread may come from that.", "HSE06": 1.06, "HISS": 0.95, "LC-ωPBE": 0.69}, {"member": "50%: a dangling bond on Si, backed by two Si and one Ge, with Si₀.₅Ge₀.₅", "note": "In HSE06 and r²SCAN the step between the relaxed ends differs from its name, as Si7–N209 is bonded at both ends. In HSE06 and r²SCAN the H that is given off ends bonded to Si4, and not as a free atom.", "HSE06": 0.84, "HISS": 0.75, "LC-ωPBE": 0.45}], "agreement": {"margin": 0.05, "all methods": {"on_each_member's_sign": {"agree": 2, "disagree": 0}, "on_each_pair's_order": {"agree": 1, "disagree": 0}}, "HISS against HSE06": {"on_each_member's_sign": {"agree": 2, "disagree": 0}, "on_each_pair's_order": {"agree": 1, "disagree": 0}, "mean_difference": -0.1, "mean_absolute_difference_as_percent_of_the_mean_size": 10.5, "mean_absolute_difference_in_changes_between_members_as_percent_of_their_mean_size": 9.1}, "LC-ωPBE against HSE06": {"on_each_member's_sign": {"agree": 2, "disagree": 0}, "on_each_pair's_order": {"agree": 1, "disagree": 0}, "mean_difference": -0.38, "mean_absolute_difference_as_percent_of_the_mean_size": 40.0, "mean_absolute_difference_in_changes_between_members_as_percent_of_their_mean_size": 9.1}}}]}